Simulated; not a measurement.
{"material": "amorphous In₆₀Sn₄₀ oxide", "family": "amorphous oxide semiconductors", "design": {"base": "In", "second": "Sn", "second_percent": 40, "third": null, "third_percent": 0, "fourth": null, "fourth_percent": 0}, "nominal_atomic_percent": {"In": 22.22, "O": 62.96, "Sn": 14.81}, "method": "The learned potential PET-MAD-S 1.6 cooled 6 melts of about 99 atoms (starting temperature 3400 to 4000 K) at 76 to 250 K/ps, with its pressure corrected to DFT's, to 45% of their starting temperature, and then to 300 K in a few ps. r²SCAN+rVV10 then relaxed each glass's atoms and volume at 0 K. Springs kept the hot anions from pairing. So fast a quench leaves more disorder than a real glass has, and the composition may really crystallise or unmix. VASP then calculated the cells in r²SCAN+rVV10 at one k-point, without spin. A cell counts as relaxed if no force is over 0.15 eV/Å. A learned potential proposes how the ions follow a strain or a field, and directions in which it slides are pinned. That can leave one cell's modulus a fifth too high. The moduli are Voigt's averages, an upper bound. Neighbours are counted within 1.32 times the cation's usual distance to its three nearest anions, and their means are over the cations. The mean bond length averages each kind of bond's median. The formation energy is from the elements' crystals and molecules, whose runs had their own cutoff and k-meshes, with no correction. The electrons' responses are plain r²SCAN's. ε∞ is from our DFT code, by perturbation theory on a 3×3×3 mesh, with the cells as VASP had relaxed them. The ions' part of κ is VASP's, with Born charges from a finite field at one k-point. The spectrum is VASP's, of independent electrons on a 3×3×3 mesh, with the empty bands raised by HSE06's shift. Tauc's line is fitted where α is 30,000 to 200,000 per cm, and no gap is given where it ends well below the cells' lowest transitions. The index is at 633 nm, from our DFT code's ε∞, with that spectrum's dispersion.", "check_against_measurements": {"summary": "Against measurements on dense films and bulk glasses of oxides and oxynitrides, this method's mean error, and its root-mean-square error in a change, were: density 1% low and 5% (45 cases); Young's modulus 18% low and 21% (29 cases); index 1% high and 3% (34 cases); dielectric constant κ 3% low and 37% (76 cases); Tauc gap 13% low and 23% (31 cases, and 1 with no value). Over amorphous materials of all sorts, they were 1% high and 2% for 50 bond lengths, and 1% high and 13% for 53 coordination numbers. No formation energy or thermal conductivity was compared. Those cases had ε∞ from VASP's finite field at one k-point, so the index and κ with our DFT code's ε∞ haven't been compared with measurements.", "properties": {"density": {"bar": "met", "least_change_taken_as_resolved": "12%"}, "Young's modulus": {"bar": "missed, with an error in a change of 21% (23% among films), against a bar of 11% and 64% for predicting no change", "least_change_taken_as_resolved": "26%"}, "refractive index": {"bar": "missed, with an error in a change of 4.1% among films, against a bar of 3.5% and 19% for predicting no change", "least_change_taken_as_resolved": "7%"}, "dielectric constant κ": {"bar": "missed, with an error in a change of 37% (45% among films), against a bar of 15% and 90% for predicting no change", "least_change_taken_as_resolved": "57%"}, "mean bond length": {"bar": "missed, with an error in a change of 2.7% among films, against a bar of 2% and 22% for predicting no change", "least_change_taken_as_resolved": "4%"}, "mean coordination number": {"bar": "missed, with an error in a change of 13% (15% among films), against a bar of 10% and 69% for predicting no change", "least_change_taken_as_resolved": "17%"}}}, "density_g_per_cm3": {"mean": 6.801, "standard_error": 0.032, "cells": 6}, "youngs_modulus_gpa": {"mean": 121.216, "standard_error": 4.808, "cells": 6}, "refractive_index": {"mean": 2.176, "standard_error": 0.008, "cells": 4}, "static_dielectric_constant": {"mean": 16.346, "standard_error": 0.386, "cells": 4}, "mean_coordination": {"mean": 5.8, "standard_error": 0.026, "cells": 6}, "mean_bond_length_angstrom": {"mean": 2.127, "standard_error": 0.003, "cells": 6}, "formation_energy_ev_per_atom": {"mean": -1.781, "standard_error": 0.008, "cells": 6}, "reuss_lower_bound_on_youngs_modulus_gpa": 110.415, "neighbours": {"In": {"O": {"number": 5.826, "median_distance_angstrom": 2.168}}, "O": {"In": {"number": 2.056, "median_distance_angstrom": 2.168}, "Sn": {"number": 1.356, "median_distance_angstrom": 2.065}}, "Sn": {"O": {"number": 5.761, "median_distance_angstrom": 2.065}}}, "notes_on_the_results": {"remarks": ["2 of the 6 melts showed Bragg peaks at first, and ended amorphous only when cooled again, faster.", "HSE06's highest filled and lowest empty levels at Γ, which may be a defect's, lie 2.04, 2.03, 2.11, 2.36 eV apart in the cells. It puts the six levels on each side of the gap 1.09 eV further apart, on average, than r²SCAN does.", "No Tauc gap is given, since the fitted line ends below the cells' lowest transitions.", "The cells' own indices are 2.173, 2.189, 2.188, 2.153, and those cells' mean density is 6.773 g/cm³."]}, "run_times": ["r²SCAN response to a field in our DFT code, 4 runs (97 to 100 atoms): 28 s each on one H100."]}